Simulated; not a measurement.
{"property": "capture of carriers at a defect's level", "host": "Hf₀.₅Zr₀.₅O₂ in hafnia's polar orthorhombic form, with Hf and Zr in alternate (001) planes", "formula": "HfZrO4", "space_group": "Pc", "defect": "C on a site of O next to F on a site of O", "symbol": "C_O–F_O", "level": "(0/-1)", "lies_on": "site 1 of O's 4 kinds (1 Hf and 2 Zr at a mean 2.11 Å in the crystal) and site 4 of O's 4 kinds (2 Hf and 2 Zr at a mean 2.19 Å in the crystal)", "series": ["Capture at the levels of C_O–F_O in Hf₀.₅Zr₀.₅O₂ in hafnia's polar orthorhombic form, with Hf and Zr in alternate (001) planes", "Capture at the (0/-1) level of C_O in Hf₀.₅Zr₀.₅O₂ in hafnia's polar orthorhombic form, with Hf and Zr in alternate (001) planes, alone and with a neighbouring defect", "Capture at the (0/-1) level of F_O in Hf₀.₅Zr₀.₅O₂ in hafnia's polar orthorhombic form, with Hf and Zr in alternate (001) planes, alone and with a neighbouring defect"], "method": "Every value is calculated by DFT, and not measured, in our plane-wave PAW DFT code. Each is under its method's name: the screened hybrid HSE06; DD-r²SCAN, which is r²SCAN with a share of 1/ε∞ = 0.205 of unscreened exact exchange; the middle-range hybrid HISS; or plain r²SCAN, whose gap is too narrow. The cell has 144 sites, on r²SCAN's lattice, with one mean-value k-point and smooth cutoffs centred on 510 eV (HSE06 and HISS) and 570 eV (DD-r²SCAN and r²SCAN). Each charge's start came from a search of many sites, shapes and spins in r²SCAN and HSE06, on an earlier build. HSE06 relaxed those starts. To find two states that a downhill path joins, one charge's structure is then given the other charge and relaxed. Each method relaxed both states at those spins, and followed each along the line through the minima, with closed shells kept unpolarised. Lower electronic states were searched for at both minima's structures, and not at the other points. The points take a looser SCF tolerance than the default, which moved a test's energy by under 0.2 meV. Where the carrier leaves its orbital on the defect, the difference of the two curves is extended as a straight line. Levels have Kumagai and Oba's correction (Phys. Rev. B 89, 195205), and count from that method's own band edges. The ions beyond the cell are added, as a second vibration that a point charge displaces, to the relaxation energies, Huang–Rhys factors, light, barriers and cross-sections. Cross-sections follow Alkauskas, Yan and Van de Walle (Phys. Rev. B 90, 075202), on each method's anharmonic curves. All take HSE06's electron–phonon coupling with the bands within 26 meV of the edge, uncorrected for the cell's charge, and a point charge's Sommerfeld factor at HSE06's harmonic mean mass. That analysis is by our own code. There is no spin–orbit coupling, dispersion term, vibrational entropy or narrowing of the gap by vibrations.", "lab_check": {"result": "This kind missed most of the marks that were set before it was compared with measurements. Only its levels passed. The figures are HSE06's, mostly for Si, Ge and GaN, and no gate oxide or silicon nitride was checked.", "levels": "Passed in HSE06 and DD-r²SCAN, and missed in the other two. 55 of 57 were found, and missed by 0.13 eV on average (10% of the gap), and by up to 0.67. DD-r²SCAN's missed by 0.13, HISS's by 0.18 and r²SCAN's by 0.28. Differences within a host missed by 0.14 eV, which is 90% of their mean size, though those over 0.2 eV had the right sign in 93% of pairs. The only three in oxides (Ga₂O₃ and ZnO) were all about 0.4 eV too shallow (34 to 71% of their depth). HSE06's gaps of GaN and AlN are 8% too narrow, and the other hybrids' 5 to 16% too wide. Oxides' gaps may be further off.", "relaxation_energies": "Missed. 20 were too large by 0.17 eV on average (53% of the measured mean), as an offset and not a factor, and the other hybrids' were larger still. In GaN about 0.07 eV of that comes from how the measured ones are defined. Changes within a host were good to 28%, and those over 0.1 eV had the right sign in 96% of pairs. Ten phonon energies were 37% too low, largely as they leave out the ions beyond the cell.", "light": "Missed. All 16 energies were too low, by 0.45 eV on average (17%; DD-r²SCAN's missed by 12% and HISS's by 11%) and by up to 1.3 in ZnO, though changes over 0.2 eV within a host all had the right sign. Ten widths in GaN were within 11% on average, but their order was unreliable.", "cross_sections": "Missed badly. 30 of 44 got a value. The 16 that release under three times their relaxation energy were off by a median factor of 10, and by up to 10⁵. The other 14 were off by a median factor of about 6,000, and by up to 10¹⁰ or more, nearly all too low, as were all 7 at attractive centres.", "barriers": "Missed. The cross-sections' own had a value for only 11, which missed by 0.02 eV on average, or as much as their size. Of the 16 classical barriers on the curves, 8 were under 0.1 eV, and the rest were 0.12 to 2.3 eV. So a high barrier or a small cross-section here doesn't show that the real capture is slow."}, "known_error": "A random sample, of 69 levels of 25 defects, was repeated in HSE06 in a cell about twice as large, at one k-point. In gaps over 2 eV the levels moved by 0.3% of the gap on average, the relaxation energies by 1.5% of their mean and the barriers by 5% of theirs. In narrower gaps those were 1.3%, 7% and 27%, the last mostly in a few cases. Cross-sections typically moved under twofold, but at worst by over 10⁵ (in Ge). By the later, fuller set of those repeats, about one in nine distances between the minima, and one in seven Huang–Rhys factors, moved by 10% or more. Searching 26 crossings in all coordinates changed their barriers by about 20% of their mean, and lowered 5 by over 0.1 eV. In a small cell, VASP's HSE06 repeated 172 sums of the two relaxation energies to 0.3% of their mean in the wider gaps, and to 0.5% in the narrower. In one more it ended in another electronic state, and was 55% higher. A barrier that rests on an extended curve is rough. Searching 61 defects again, with three times the random moves, found a lower state at 7 of their 183 stable charges (4%).", "definitions": "Q is the mass-weighted distance along the straight line from the higher charge's minimum (x = 0) to the lower's (x = 1). A charge's relaxation energy is its energy at the other's structure above its own minimum. Its phonon energy is from the cell's curvature along Q about that minimum, and its Huang–Rhys factor counts the phonons in its relaxation. A barrier on the curves is the least classical energy at which the two states meet, with the carrier at its band's edge. Tunnelling or a crossing off the line can make a real activation energy far lower, and a repulsive centre's field adds to it. Marcus's is (released − λ)²/4λ, for the mean relaxation energy λ, where the two are within twofold. A capture is inverted if it releases more than the final charge's relaxation energy. Light's energies are vertical ones, between the level and that band's edge. They're given where they lie in the gap and both charges keep the carrier on the defect, and don't show that it glows. A width is at half height, for a Gaussian. It takes one vibration along the line for all those in the cell, and so is narrower than they would give wherever soft and stiff ones both take part. A cross-section is for direct capture by many phonons alone, into one final structure, and is the coefficient over √(3kT/m), with the density-of-states mass. It leaves out capture through excited or hydrogen-like states, other vibrations, Auger capture and light, so a real one can be far larger. The carrier is taken to be in its band, though many oxides trap holes by themselves. A host's atom between the sites, with an empty site beside it, has sometimes just swung aside by about 1 Å, with its bonds whole. A small v is a vacancy.", "notes_with_values_in_HSE06_unless_they_name_another_method": ["In this host HSE06 traps a hole with no defect, about 0.35 eV from its band's edge. So a defect binds one only by as much as its level is deeper than that.", "Some of these results are doubtful; see the notes after them."], "band_gap_eV": {"HSE06": 5.62, "DD-r²SCAN": 6.33, "HISS": 6.49, "r²SCAN": 4.47}, "level_above_valence_band_eV": {"HSE06": 2.81, "DD-r²SCAN": 3.26, "HISS": 3.52, "r²SCAN": 2.1}, "distance_between_the_minima_u½Å": {"HSE06": 2.57, "DD-r²SCAN": 2.56, "HISS": 2.57, "r²SCAN": 2.51}, "longest_move_of_an_atom_Å": {"HSE06": 0.11, "DD-r²SCAN": 0.11, "HISS": 0.11, "r²SCAN": 0.1}, "part_of_each_relaxation_energy_from_ions_beyond_the_cell_eV": 0.29, "states": [{"charge": 0, "net_spin_μB": 1, "structure_in_HSE06": "One C lies on a 4-fold site of O, with 2 Hf at 2.15 to 2.26 Å, 2 Zr at 2.20 to 2.22 Å and 5 O at 2.54 to 2.79 Å. One F lies on a 3-fold site of O, with 2 Zr at 2.20 to 2.27 Å, 1 Hf at 2.26 Å, 5 O at 2.44 to 2.82 Å and 1 C at 2.81 Å. Those two atoms are 2.81 Å apart.", "relaxation_energy_eV": {"HSE06": 1.01, "DD-r²SCAN": 1.04, "HISS": 1.09, "r²SCAN": 0.94}, "phonon_energy_meV": {"HSE06": 30, "DD-r²SCAN": 31, "HISS": 32, "r²SCAN": 29}, "Huang_Rhys_factor": {"HSE06": 27.0, "DD-r²SCAN": 28.0, "HISS": 29.0, "r²SCAN": 26.0}}, {"charge": -1, "net_spin_μB": 0, "structure_in_HSE06": "One C lies on a 4-fold site of O, with 2 Zr at 2.11 to 2.12 Å, 2 Hf at 2.11 to 2.16 Å and 4 O at 2.63 to 2.73 Å. One F lies on a 3-fold site of O, with 2 Zr at 2.20 to 2.27 Å, 1 Hf at 2.25 Å and 5 O at 2.44 to 2.80 Å. Those two atoms are 2.86 Å apart.", "relaxation_energy_eV": {"HSE06": 1.04, "DD-r²SCAN": 1.06, "HISS": 1.11, "r²SCAN": 0.97}, "phonon_energy_meV": {"HSE06": 32, "DD-r²SCAN": 32, "HISS": 33, "r²SCAN": 31}, "Huang_Rhys_factor": {"HSE06": 27.0, "DD-r²SCAN": 28.0, "HISS": 28.0, "r²SCAN": 26.0}}], "electron_capture": {"reaction": "C_O–F_O(0) + e⁻ → C_O–F_O(-1)", "centre": "neutral", "energy_released_eV": {"HSE06": 2.81, "DD-r²SCAN": 3.07, "HISS": 2.98, "r²SCAN": 2.37}, "Marcus's_barrier_eV": {"HSE06": 0.78, "DD-r²SCAN": 0.97, "HISS": 0.8, "r²SCAN": 0.53}, "emitted_light_eV": {"HSE06": 1.77, "DD-r²SCAN": 2.01, "HISS": 1.87, "r²SCAN": 1.4}, "its_width_at_0_K_eV": {"HSE06": 0.51, "DD-r²SCAN": 0.51, "HISS": 0.52, "r²SCAN": 0.49}, "absorbed_light_that_frees_the_carrier_eV": {"HSE06": 3.82, "DD-r²SCAN": 4.1, "HISS": 4.07, "r²SCAN": 3.3}, "direct_multiphonon_cross_section_at_300_K_cm²": {"HSE06": 8.3e-23, "DD-r²SCAN": 1.7e-24, "HISS": 3.8e-23, "r²SCAN": 1.8e-20}, "its_range_among_the_hybrids_in_decades": 1.7, "in_HSE06": {"coupling_eV_per_u½Å": 0.01, "coupling_taken_at": "C_O–F_O(-1)", "Sommerfeld_factor_at_300_K": 1.0, "coefficient_at_300_K_cm³_per_s": 7.2e-16, "cross_section_cm²": {"150 K": 5.9e-24, "450 K": 1.2e-21}, "its_activation_energy_near_300_K_eV": 0.15}}, "hole_capture": {"reaction": "C_O–F_O(-1) + h⁺ → C_O–F_O(0)", "centre": "attractive", "energy_released_eV": {"HSE06": 2.81, "DD-r²SCAN": 3.26, "HISS": 3.52, "r²SCAN": 2.1}, "barrier_rests_on_an_extended_curve_in": "HSE06, DD-r²SCAN, HISS and r²SCAN", "Marcus's_barrier_eV": {"HSE06": 0.77, "DD-r²SCAN": 1.17, "HISS": 1.33, "r²SCAN": 0.35}, "emitted_light_eV": {"HSE06": 1.8, "DD-r²SCAN": 2.23, "HISS": 2.43, "r²SCAN": 1.16}, "its_width_at_0_K_eV": {"HSE06": 0.5, "DD-r²SCAN": 0.5, "HISS": 0.52, "r²SCAN": 0.48}, "absorbed_light_that_frees_the_carrier_eV": {"HSE06": 3.84, "DD-r²SCAN": 4.32, "HISS": 4.63, "r²SCAN": 3.07}, "doubts_on_the_cross_section": "An attractive centre often captures much faster through its hydrogen-like states.", "direct_multiphonon_cross_section_at_300_K_cm²": {"HSE06": 4.5e-23, "DD-r²SCAN": "under 1e-24", "HISS": "under 1e-24", "r²SCAN": 7.3e-19}, "in_HSE06": {"coupling_eV_per_u½Å": 0.0057, "coupling_taken_at": "C_O–F_O(0)", "Sommerfeld_factor_at_300_K": 9.0, "coefficient_at_300_K_cm³_per_s": 3.4e-16, "cross_section_cm²": {"150 K": 6.8e-24, "450 K": 4.7e-22}, "its_activation_energy_near_300_K_eV": 0.12}}, "agreement_between_methods": {"the_level_lies": {"in the gap's lower half": "HSE06 and r²SCAN", "in the gap's upper half": "DD-r²SCAN and HISS"}, "the_lower_barrier_on_the_curves_is": {"the electron's": "HSE06, DD-r²SCAN and HISS", "the hole's": "r²SCAN"}, "the_electron's_capture_is": {"inverted": "HSE06, DD-r²SCAN, HISS and r²SCAN"}, "the_hole's_capture_is": {"inverted": "HSE06, DD-r²SCAN, HISS and r²SCAN"}, "range_of_λ_among_the_hybrids_as_percent_of_its_mean": 7}, "atoms_in_HSE06": {"orbital_that_takes_the_carrier": "By Löwdin's projections at x = 0.5 and one k-point, which can make like atoms differ, it has 51% on C1 (mostly p), 11% on Zr2 (mostly d), 7% on Hf3 (mostly d) and 6% on Zr1 (mostly d), and 2% on the half of the atoms that is furthest from the defect.", "bonds_and_near_distances_that_change_most_Å_from_0_to_-1": ["Zr2–C1 2.222 → 2.112", "Hf3–C1 2.262 → 2.160", "Hf3–O9 2.070 → 2.159", "Zr1–C1 2.196 → 2.120", "O8–Hf1 2.171 → 2.242", "Zr2–O7 2.040 → 2.107"], "columns": "atom | place at x = 0, in Å from the defect's middle | move to x = 1, in Å | moments at x = 0 and 1, in μB | Bader charges likewise", "nearest_atoms": ["C1 | 0.37 -1.32 -0.30 | 0.00 -0.07 0.01 | 0.53 0.00 | -1.55 -1.89", "F1 | -0.37 1.32 0.30 | 0.02 -0.02 -0.02 | 0.00 0.00 | -0.83 -0.83", "Hf1 | 1.84 -0.45 -1.62 | -0.06 -0.05 0.04 | 0.03 0.00 | 2.67 2.64", "Zr1 | -1.26 -0.57 0.96 | 0.09 -0.05 -0.02 | 0.05 0.00 | 2.62 2.57", "Zr2 | 1.48 -2.82 0.91 | -0.05 0.06 0.01 | 0.10 0.00 | 2.62 2.55", "Hf2 | -0.83 2.30 -1.68 | 0.00 -0.01 0.00 | 0.00 0.00 | 2.78 2.78", "Hf3 | -0.80 -2.81 -1.54 | 0.04 0.07 -0.02 | 0.09 0.00 | 2.70 2.66", "Zr3 | 1.58 2.28 0.98 | 0.00 0.00 0.00 | 0.00 0.00 | 2.74 2.73", "O1 | 0.47 3.52 -0.35 | 0.00 0.00 0.00 | 0.00 0.00 | -1.39 -1.39", "O2 | 0.23 -1.45 2.23 | -0.02 -0.02 0.09 | 0.05 0.00 | -1.38 -1.38", "O4 | -2.90 0.55 0.19 | 0.03 0.00 -0.01 | 0.00 0.00 | -1.37 -1.38", "O5 | -0.28 -3.89 0.19 | 0.01 -0.03 -0.03 | 0.00 0.00 | -1.36 -1.36", "O6 | -2.16 3.24 -0.34 | 0.01 0.00 0.00 | 0.00 0.00 | -1.39 -1.39", "O7 | 2.36 -4.50 0.18 | 0.01 0.02 -0.02 | 0.01 0.00 | -1.37 -1.38", "O8 | 3.60 0.58 -2.36 | -0.02 -0.01 -0.01 | 0.00 0.00 | -1.38 -1.38", "O9 | -1.72 -4.50 -2.31 | -0.01 -0.01 -0.01 | 0.02 0.00 | -1.38 -1.38"]}, "curves_in_HSE06": {"columns": "x | Q in u½Å | the cell's energy in eV above its own minimum, of C_O–F_O(0) | of C_O–F_O(-1). Brackets mark a point that the curve leaves out, as one charge's electrons are changing their state there or before it, and a dash one that wasn't obtained.", "points": ["-1.93 | -4.94 | 2.595 | (5.636)", "-1.41 | -3.61 | 1.397 | 4.011", "-0.92 | -2.35 | 0.597 | 2.631", "-0.44 | -1.13 | 0.139 | 1.527", "0.00 | 0.00 | 0.000 | 0.753", "0.25 | 0.64 | 0.045 | 0.429", "0.50 | 1.28 | 0.181 | 0.193", "0.75 | 1.93 | 0.407 | 0.049", "1.00 | 2.57 | 0.722 | 0.000", "1.42 | 3.66 | 1.448 | 0.145", "1.86 | 4.77 | (2.425) | 0.607", "2.30 | 5.89 | – | 1.407", "2.75 | 7.05 | – | 2.608"]}, "repeats": {"HSE06_in_96_sites_at_one_k_point": {"level_above_valence_band_eV": 2.79, "distance_u½Å": 2.59, "relaxation_energies_eV": [1.01, 1.05], "barriers_eV": {"electron": 0.8}, "sum_of_that_cell's_own_two_relaxation_energies_at_those_structures_eV": {"HSE06 in our DFT code": 1.401, "HSE06 in VASP 6.6.1, at 600 eV": 1.406}}}, "host_crystal": {"primitive_cell_Å": ["0.0000 5.0511 0.0000", "-0.0077 0.0000 5.0781", "5.2654 0.0000 -0.0080"], "supercell_matrix": [[-2, 1, -1], [1, -2, -1], [-1, -2, 1]], "nearest_image_Å": 12.5, "means_over_directions_in_r²SCAN": {"optical_permittivity": 4.88, "static_permittivity": 23.6, "mean_longitudinal_optical_phonon_meV": 83}, "masses_of_one_band_and_valley_in_HSE06": {"electron": {"density_of_states": 1.8, "harmonic_mean": 1.8}, "hole": {"density_of_states": 2.5, "harmonic_mean": 1.7}}}, "notes_on_the_results": {"notes_with_values_in_HSE06_unless_they_name_another_method": ["C_O–F_O(0) is never the lowest charge (a negative U), by at least 0.15 eV: +1 and -1 are equal at 2.90 eV from the valence band's edge, though their lowest states and its own aren't all on one kind of site.", "This C_O–F_O(-1) lies 0.06 eV above the lowest that was found at that charge. The level between the two charges' lowest states is at 2.75 eV from the valence band's edge.", "When the lowest C_O–F_O(-1) was given a hole, it relaxed to a state 0.11 eV above the lowest C_O–F_O(0)."]}, "run_times": ["HSE06 relaxation and search for lower electronic states in our DFT code, 4 runs (144 atoms): 32 to 43 s each on one H100.", "HSE06 in our DFT code: both charges' relaxations, the points of both curves, and the searches for lower electronic states, 2 runs (96 to 144 atoms): 169 to 235 s each on one H100.", "HSE06 relaxation of the perfect supercell, and band edges in the primitive cell, in our DFT code, 2 runs (96 to 144 atoms): 12 to 24 s each on one H200.", "HSE06 electron–phonon couplings with the band edges in our DFT code (144 atoms): 164 s on one H100.", "DD-r²SCAN in our DFT code: both charges' relaxations, the points of both curves, and the searches for lower electronic states (144 atoms): 310 s on one H100.", "DD-r²SCAN relaxation of the perfect supercell, and band edges in the primitive cell, in our DFT code (144 atoms): 31 s on one H200.", "HISS in our DFT code: both charges' relaxations, the points of both curves, and the searches for lower electronic states (144 atoms): 298 s on one H100.", "HISS relaxation of the perfect supercell, and band edges in the primitive cell, in our DFT code (144 atoms): 34 s on one H200.", "r²SCAN in our DFT code: both charges' relaxations, the points of both curves, and the searches for lower electronic states (144 atoms): 1,109 s on 32 vCPUs (AMD EPYC 9755).", "r²SCAN relaxation of the perfect supercell, and band edges in the primitive cell, in our DFT code (144 atoms): 30 s on 32 vCPUs (AMD EPYC)."]}